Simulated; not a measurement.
{"formula": "RbTl2PuF6", "space_group": "P2_1/c", "property": "magnetic ground state among collinear orders", "method": {"name": "r²SCAN", "program": "dft", "known_error": "On compounds of Ce, Yb and the actinides in our tests, it told rightly whether a magnet has a net moment or is an antiferromagnet in 29 of 41, and gave moments to 30 of 43 that have no magnetic order."}, "notes": ["The moments are spins alone, and a site's is that within a sphere whose radius is about 0.4 of its atom's shortest bond.", "The values with spin–orbit coupling rest on a further run, with no atom moved and the spins started along c. All the others leave it out. A small change in an actinide's spin doesn't show that the coupling matters little.", "A partly filled 5f shell has several states in r²SCAN, and a calculation can end in one that is up to 0.1 eV per atom above the lowest, with another gap and another ranking of the magnetic orders.", "The moments on plutonium are the spins alone, without the orbital moment, which opposes the spin and is usually as large or larger. The real moments on plutonium, and their order, may be quite different, or they may vanish. With five 5f electrons plutonium's real moment is about 1 μB at most, and with six it is zero, so a larger spin here doesn't mean a larger real moment.", "r²SCAN puts the filled 5f levels of plutonium too high and the empty ones too low, so the real gap may be much wider than r²SCAN's, as it was by 1.5 to 2 eV in our tests of three dioxides.", "The ground state's two gaps alone don't show whether spin–orbit coupling has inverted the bands.", "With spin–orbit coupling a gap in r²SCAN is usually too narrow, unless the bands are inverted, so it needn't be nearer the real one than the gap without."], "caution": "Some of these results are doubtful; see the notes after them.", "values": {"magnetic_order": "ferromagnetic", "kind_of_order_is_decided_in_this_method": false, "net_moment_μB_per_formula_unit": 5.0, "magnetisation_T": 0.27, "site_moments_μB": {"Pu": 4.37}, "with_spin_orbit": {"sizes_of_spin_moments_μB": {"Pu": 4.22}, "net_spin_moment_μB_per_formula_unit": 4.86}, "without_it_on_the_same_k_points": {"sizes_of_spin_moments_μB": {"Pu": 4.37}, "net_spin_moment_μB_per_formula_unit": 5.0}, "list_of_orders": [{"order": "spins opposed in all of the Pu–Pu pairs at 6.55 Å, half at 6.69 Å and all at 7.08 Å", "energy_meV_per_magnetic_atom": -0.3}, {"order": "spins opposed in all of the Pu–Pu pairs at 6.55 Å, all at 6.69 Å and none at 7.08 Å", "energy_meV_per_magnetic_atom": -0.2}, {"order": "spins opposed in all of the Pu–Pu pairs at 6.55 Å, none at 6.69 Å and none at 7.08 Å", "energy_meV_per_magnetic_atom": -0.2}, {"order": "parallel spins", "energy_meV_per_magnetic_atom": 0}]}, "structure": {"cell": {"a": 6.548, "b": 7.084, "c": 11.359, "beta": 124.75}, "sites": [["Rb", "2a", 0, 0, 0], ["Tl", "4e", 0.2203, 0.044, 0.7296], ["Pu", "2d", 0.5, 0, 0.5], ["F", "4e", 0.1705, 0.1488, 0.485], ["F", "4e", 0.2252, 0.7544, 0.4119], ["F", "4e", 0.3988, 0.0853, 0.2791]], "relaxed_in": "r²SCAN", "starting_structure": "a calculated one from the Alexandria database"}, "ground_state": {"method": "r²SCAN", "program": "dft", "energy_above_hull_meV_per_atom": 65}, "notes_on_the_results": {"notes": ["By their coarse meshes of k-points, the list's energies can be several meV off.", "The lowest orders that were compared lie within 1 meV per magnetic atom of each other, so in this method the crystal would order only below about 10 K, if at all, unless other pairs of spins couple more strongly.", "The magnetic order is undecided, since the lowest states are too close to rank with confidence. One of them has opposed spins and no net moment, and the values are for another.", "This is the lowest state found from eight collinear starts. The list's distances and energies, per Pu, are from rougher runs with fewer k-points, on the structure relaxed from parallel spins. With the full k-points, and relaxed only where that promised a gain, the best other state lies 0.1 meV per Pu higher. In the rougher runs, an opposed order at −0.2 meV per Pu has a gap in r²SCAN that is 0.06 eV wider than parallel spins'. The list leaves out further states, from 0.0 up."]}}